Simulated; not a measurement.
{"formula": "LiPmTe2", "space_group": "R-3m", "property": "Bader charges", "method": {"name": "r²SCAN+rVV10, with Bader's analysis of the density", "program": "our DFT code", "known_error": "In our tests on ten compounds of lanthanides with 4f in the core, our DFT code's charge on the lanthanide was 0.03 to 0.08 e higher than VASP's, and no other element's differed by more."}, "notes": ["A Bader charge is not an oxidation state: in a salt it's usually smaller, and in an alloy it also counts how the atoms share the space.", "Our own script averages the atoms' charges, and gives any maximum of the density on a bond between two like atoms of a non-metal or metalloid to those atoms.", "The values leave out spin–orbit coupling.", "The remaining notes are on the crystal's structure and ground state.", "Pm is calculated as trivalent, with its 4f electrons held in the core, so their moment and levels are left out. Its PAW file is pslibrary's, regenerated with an added f projector that was set by agreement with VASP.", "Without spin–orbit coupling, a narrow gap in r²SCAN+rVV10 of a compound of Sb, Te, Hg or Tl can be too wide as well as too narrow.", "With spin–orbit coupling a gap in r²SCAN+rVV10 is usually too narrow, so it needn't be nearer the real one than the gap without.", "The ground state's values with spin–orbit coupling are our DFT code's without it, plus the changes that VASP finds in r²SCAN, since our DFT code can't add it with our PAW files that hold 4f electrons in the core."], "caution": "The crystal's structure or ground state is in some doubt; see the notes after the results.", "structure": {"cell": {"a": 4.413, "c": 21.153}, "sites": [["Li", "3a", 0, 0, 0], ["Pm", "3b", 0, 0, 0.5], ["Te", "6c", 0, 0, 0.2535]], "relaxed_in": "r²SCAN+rVV10", "starting_structure": "a calculated one, made by putting other elements into a structure from the Materials Project or the Crystallography Open Database and relaxing it with the learned potential PET-OMat"}, "values": {"mean_charges_e": {"Li": 0.91, "Pm": 1.75, "Te": -1.33}, "mean_basin_volumes_Å3": {"Li": 4.3, "Pm": 20.4, "Te": 47.1}}, "ground_state": {"method": "r²SCAN+rVV10", "program": "our DFT code", "energy_above_hull_meV_per_atom": 0, "magnetic_order_without_4f_moments": "none"}, "notes_on_the_results": {"notes": ["The remaining notes are on the crystal's structure and ground state.", "The ground state's band edges weren't searched for again with spin–orbit coupling, so its gap with that may be too wide."]}, "run_times": {"this_property": ["Our DFT code, r²SCAN+rVV10 single point with Bader charges (4 atoms, 392 k-points): 12 s on 4 vCPUs (Intel Xeon)."]}}